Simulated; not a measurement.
{"formula": "GdPaRu2", "space_group": "P4/mmm", "property": "Bader charges", "method": {"name": "r²SCAN, with Bader's analysis of the density", "program": "our DFT code", "known_error": "In our tests on over 100 crystals, our DFT code's and VASP's mean charges of an element differed by 0.01 e in the median, and by about 0.3 e at most, in perchlorates, where our DFT code's match a calculation with all the electrons."}, "notes": ["A Bader charge is not an oxidation state: in a salt it's usually smaller, and in an alloy it also counts how the atoms share the space.", "Our own script averages the atoms' charges, and gives any maximum of the density on a bond between two like atoms of a non-metal or metalloid to those atoms.", "Electrons between the atoms, as in an electride, count as an atom's unless the density has a maximum there.", "The values leave out spin–orbit coupling.", "The remaining notes are on the crystal's structure and ground state.", "Few compounds of Pa have been made, so a missing competing phase is likelier than usual.", "DFT can miss strong correlation in the 5f bands of protactinium, so the real states at the Fermi level may be quite different.", "r²SCAN can choose the wrong magnetic order in a metal."], "values": {"mean_charges_e": {"Gd": 1.35, "Pa": 1.23, "Ru": -1.29}, "mean_basin_volumes_Å3": {"Gd": 18.0, "Pa": 18.9, "Ru": 22.3}}, "structure": {"cell": {"a": 3.415, "c": 6.985}, "sites": [["Gd", "1a", 0, 0, 0], ["Pa", "1b", 0, 0, 0.5], ["Ru", "2h", 0.5, 0.5, 0.2875]], "relaxed_in": "r²SCAN", "starting_structure": "a calculated one from the Open Quantum Materials Database"}, "ground_state": {"method": "r²SCAN", "program": "our DFT code", "energy_above_hull_meV_per_atom": 39, "magnetic_order": "ferromagnetic"}, "run_times": {"this_property": ["Our DFT code, r²SCAN single point with Bader charges (4 atoms, 2,700 k-points, spin-polarised): 4.3 min on 4 vCPUs (Intel Xeon)."]}}